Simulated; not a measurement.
{"film": "amorphous Ga–Zn oxide (Ga:Zn = 5:1)", "defect": "one added H", "method": "Plane-wave PAW DFT in our DFT code, at the one k-point (¼, ¼, ¼) and at the film's own fixed lattice. r²SCAN found the structures, with the middle of a smooth cutoff at 330 eV in the searches and then at 540 eV. HSE06, DD-PBE0 and HISS are single points at those structures, at 510 eV. DD-PBE0 has 1/ε∞ = 0.309 of exact exchange, by the film's calculated ε∞, and HISS is a double range-separated hybrid. An even number of electrons was relaxed without spin, and then tested for a lower magnetic state in r²SCAN, but in the hybrids only at saddles with a narrow gap. \"HSE06, relaxed\" is no single point, but has each structure converged again in HSE06. At each charge DFT relaxed starting structures about the site, and for a full shell that stayed there a learned potential proposed more. The lowest form at the site was taken, which needn't be the lowest in the cell. Where hops were searched, it then settled, step by step, into any lower minimum that it reaches with its electrons kept, either over less than 0.2 eV or, if that minimum is no hop away, by a way no higher than its lowest hop. Values are for the settled form unless they say otherwise. H was searched throughout one sphere, of radius 3.5 Å about an O, so its forms lie at different places. At +1 it's a hydroxyl. At −1 it was searched as H⁻ on metal, and separately as a hydroxyl beside two electrons that metals trap within 4.2 Å of the H, and a level takes the lower of those in each method unless it says otherwise. That second search mostly began by drawing two metals together as the O between them made way. It had no learned potential, hops or settling, so how fast its form arises is unknown, and charge 0 wasn't started from it. A formation energy has the Fermi level at the conduction edge, counts O from ½O₂ and H from ½H₂ at rest, and has Kumagai and Oba's correction for a charge's images. A level (q/q′) is the Fermi level at which those charges tie. Levels are counted from the same method's conduction edge in the perfect cell, with its atoms at rest, so a negative one is in the gap and a positive one in the band. A hop moves an O or H by over 1.5 Å to another site, or changes what an H is bonded to. It keeps any trapped electrons at every minimum and saddle on its way, and in r²SCAN has a barrier back of at least 0.15 eV. Its barrier is r²SCAN's highest saddle over the start, with no zero-point energy or correction for images. Where it has several, those within 0.1 eV of that one were tested too, and some lower ones, as where its prefactor is large. Its rate adds the waiting time over any of them that lengthens the wait by a quarter or more in some method. An untested one may still be the slowest. A rate is along that one way, and counts no time in any minimum but the start. A hop's end may fall further. A single hop may be undone, so these aren't the activation energies of diffusion. Rates are from harmonic transition-state theory with quantum modes and no thermal expansion, times Skodje and Truhlar's tunnelling factor for a parabolic barrier. A prefactor is one saddle's rate divided by exp(−barrier/kT), so it includes the zero-point energy, which the barrier leaves out. Every method's rate has r²SCAN's prefactor, in which any other mode within 15 cm⁻¹ of zero counts as 15. A site that has no such form, as one that traps nothing, has no value. A hop is a site's lowest of its sort in r²SCAN, even where the defect would sooner ionise. A site has no value where none of that sort was converged, and may have none where its search suggests a lower one, so those that have one needn't be typical. Nor has it one in a method in which the hop is shallow, with a filled level at its start or a counted saddle over the conduction edge or within 0.3 eV of it. Two sites of a cell that give the same values, as where they lead to one form, count once. Each quantity is over the sites that have it in all the methods shown, and a method that lacks over a fifth of its sites isn't shown. Sites are grouped by the metals about the vacant site, the hydroxyl's O or the hydride, and for a level about the O that was taken out.", "film's_making": "The film is modelled by 8 cubic, periodic and stoichiometric cells of 174 atoms, with no surface and no hydrogen of their own. A learned potential cooled each from a melt, at 10 K/ps from 1,900 to 700 K, at no pressure. r²SCAN relaxed the cells to zero pressure, though a cube keeps a shear stress of about 1 GPa, and aged them: it put a vacancy (neutral, and +2) or a proton at each O, or a hydride beside each metal atom, relaxed, undid that and relaxed again, and kept any form that was over 0.04 eV lower with no O–O or metal–metal bond. A wider search can still find lower ones. A sputtered or ALD film isn't made so, and its structure may differ.", "known_errors": {"levels": "At 34 sites r²SCAN's search was repeated with twice the effort and another seed. Of their 60 forms, 49 kept their energy within 0.05 eV. Seven came out lower, by up to 0.4 eV (about 30% of r²SCAN's gap), and four higher, by up to 0.75. Forms in five compositions were relaxed again in cells eight times as large, in r²SCAN at the lower cutoff and with no new search. Some bare vacancies then gave their electrons to the band, and fell by 0.4 to 1.5 eV (30% of r²SCAN's gap or more), so the small cell can hold forms that a film wouldn't. They were all three neutral ones whose filled level lay within 0.3 eV of the conduction edge, three of 13 from there to 0.7, and seven of nine at +1 within 0.6, but none of 13 deeper forms. With electrons kept at the defect, 39 levels moved by 0.05 eV (root mean square; 4% of that gap), and 81 formation energies by 0.06, but 20 others, in which more than five atoms move over 0.5 Å, by 0.18 (15%). At the same structures, 16 r²SCAN levels differed in VASP by 0.04 eV, and 40 formation energies by 0.07 (root mean squares; 3 and 5% of the gap). From each method's conduction edge, 29 levels lay on average 0.57 eV higher in r²SCAN than in the RPA with G₀W₀'s edge, and 0.40 higher in HSE06 (19 and 14% of G₀W₀'s gap). DD-PBE0's and HISS's differed from the RPA's by 2 and 5% of it (root mean squares), though their gaps are 17% wider. Those tests were made before the hydroxyl was searched at −1. With about twice the starts its energy stayed within 0.05 eV at 17 of 24 sites, fell at six, by up to 0.3 eV (about 25% of r²SCAN's gap), and rose at one, by 0.4. A site then also starts from the whole cell's other minima, which lowered about one in eight, by a median of 0.3 eV and up to 1.2. Others may be missed by as much. In cells eight times as large, 20 forms with two electrons trapped beside one H were relaxed again too. Five of the nine whose filled level lay over r²SCAN's conduction edge or within 0.3 eV of it gave them to the band, but none of 11 deeper ones. With their electrons kept, their levels moved by 0.05 eV (root mean square; 3% of r²SCAN's gap). With the hydroxyl, 13 r²SCAN levels differed in VASP by 0.02 eV (2% of the gap), and 11 lay on average 0.57 eV over the RPA's, HSE06's 0.36 over, DD-PBE0's 0.04 under and HISS's 0.06 over (19, 12, 1 and 2% of G₀W₀'s gap). The correction for images puts its whole charge at the H, which by a model of two point charges lowers its level by about 0.02 eV.", "hops": "At 34 sites r²SCAN's search was repeated with twice the effort and another seed. Of their 50 lowest barriers, 37 stayed within 0.05 eV. The rest moved by a median of 24%, and three several-fold, mostly as the defect began in another form. At the full cutoff and with opposite finite differences, 12 hops' r²SCAN prefactors moved by 0.08 of a decade (root mean square; 20%), but the harmonic approximation itself wasn't tested. Converged again in cells eight times as large, in r²SCAN at the lower cutoff, 61 barriers moved by 0.10 eV (root mean square; 12% of their mean), and most where the defect rearranges the film widely. Nine more had saddles whose filled level lay over r²SCAN's conduction edge or within 0.3 eV of it, and at least four of those ionised. Even with their electrons kept at the defect, the nine fell by 25% on average (17% in HSE06 at those structures), and two by over 75%. At the same structures, 31 r²SCAN barriers differed in VASP by 0.05 eV (root mean square; 6%). Against the RPA at the same structures, 36 barriers of defects with H were on average 12% lower in r²SCAN, and 7 to 8% in HSE06 and DD-PBE0, while HISS's scattered by 12%. For 24 of bare vacancies, the root mean square difference was 5% in HSE06 and DD-PBE0, 10% in r²SCAN and 14% in HISS. "}, "lab_check": {"levels": "We found no measured thermodynamic level or formation energy of this defect in an amorphous film, so those and their trends with composition are unchecked. r²SCAN and HSE06 make H a shallow donor in crystalline ZnO, In₂O₃ and β-Ga₂O₃, as H or muonium is observed to be, while DD-PBE0 and HISS put its (+1/−1) level 0.3 eV under β-Ga₂O₃'s conduction edge. In dense amorphous InGaZnO₄ each method makes the lowest H⁺ stabler than the lowest H⁻ up to the conduction edge, in all eight cells, and in HSE06 no neutral atom was stable at any of 58 sites, as measured carriers and muons imply. A hydroxyl beside two trapped electrons, which was searched after that check, is stabler than the cell's lowest H⁺ at the edge in one of them in DD-PBE0 and HISS, and in none in r²SCAN or HSE06. With no bar set, H⁻'s filled level there (at the 50 or so sites where it stood out from the valence band) was on average 27% shallower in HSE06 than a measured state that grows with H but may be OH's, and 3 to 6% deeper in HISS and DD-PBE0. Five of hydrogen's harmonic wavenumbers in crystalline ZnO and In₂O₃ were 5.3% from measured ones in r²SCAN (root mean square, with the stretches' anharmonicity taken out), which just misses our bar of 5%. HSE06's gap of amorphous InGaZnO₄ is 21% under measured ones, and DD-PBE0's and HISS's are 8 to 9% over.", "hops": "We found no measurement of single hops in a film, or of H⁻'s, so only H⁺'s long-range diffusion was tested. For H⁺ in crystalline In₂O₃, HSE06's diffusivity at 450 °C was 6 times the measured one, within our bar of 30 times, but its activation energy was 44% (0.21 eV) too high, which misses our bar of 25%. In amorphous InGaZnO₄, HSE06's diffusivity (a geometric mean of eight cells) was off from four measured ones by a factor of 12 (from the logarithms' root mean square), within the bar of 30, being about 12 times too low at 100 °C and 19 times too high at 400. Its activation energy was 54% (0.44 eV) over the slope through those four, which misses the bar of 25%, and the other methods' were 46 to 68% over. The search was widened after the first comparison, in which HSE06 had a factor of 14 and 61%. The four are from one study, by way of a later paper's figure, of films rich in H whose ratio we took to be 1:1:1, and don't lie on one line: deuterium's slope up to 200 °C is 0.89 eV, and H's from 300 °C is 1.29. In crystalline ZnO, where we set no bar as measured slopes disagree, HSE06's diffusivity at 300 °C was about 85 times two measured ones, which traps may lower. Models of films' anneals and transistors' drift that were built on like calculations have missed their tests against measurements."}, "density_g/cm³": 5.2, "sites": "32 in 8 cells, each chosen at random, apart from its cell's others", "of_which_are_in_a_lower_form_of_their_cell,_to_which_the_defect_led,_and_needn't_be_typical": 1, "mean_gap_eV": {"r²SCAN": 2.21, "HSE06": 3.41, "DD-PBE0": 4.73, "HISS": 4.39, "HSE06, relaxed": 3.45}, "sites_that_trap_no_further_electrons_in_r²SCAN,_which_alone_searched_them": 0, "other_sites_by_their_stable_charge_at_the_conduction_edge,_before_any_hop": {"r²SCAN": {"+1": 32}, "HSE06": {"+1": 29, "−1": 3}, "DD-PBE0": {"−1": 32}, "HISS": {"−1": 25, "+1": 7}, "HSE06, relaxed": {"+1": 28, "−1": 4}}, "the level (+1/−1) from the conduction edge, in eV": {"sites": 32, "mean": {"r²SCAN": 0.43, "HSE06": 0.2, "DD-PBE0": -0.32, "HISS": -0.14, "HSE06, relaxed": 0.18}, "standard_deviation": {"r²SCAN": 0.15, "HSE06": 0.15, "DD-PBE0": 0.15, "HISS": 0.17, "HSE06, relaxed": 0.15}, "least": {"r²SCAN": 0.04, "HSE06": -0.2, "DD-PBE0": -0.74, "HISS": -0.61, "HSE06, relaxed": -0.23}, "most": {"r²SCAN": 0.63, "HSE06": 0.44, "DD-PBE0": -0.07, "HISS": 0.14, "HSE06, relaxed": 0.42}, "note": "At 1 of those 32 sites it rests on a form that is shallow in r²SCAN, with a filled level over the conduction edge or within 0.3 eV of it, and half or more of such forms ionised in a larger cell."}, "the level (+1/−1) from the conduction edge once each charge has made the most downhill of its lowest few hops, if any, in eV": {"sites": 32, "mean": {"r²SCAN": 0.42, "HSE06": 0.2, "DD-PBE0": -0.33, "HISS": -0.15, "HSE06, relaxed": 0.17}, "standard_deviation": {"r²SCAN": 0.16, "HSE06": 0.16, "DD-PBE0": 0.17, "HISS": 0.18, "HSE06, relaxed": 0.16}, "least": {"r²SCAN": 0.04, "HSE06": -0.2, "DD-PBE0": -0.74, "HISS": -0.61, "HSE06, relaxed": -0.23}, "most": {"r²SCAN": 0.68, "HSE06": 0.49, "DD-PBE0": -0.05, "HISS": 0.19, "HSE06, relaxed": 0.46}, "note": "At 1 of those 32 sites it rests on a form that is shallow in r²SCAN, with a filled level over the conduction edge or within 0.3 eV of it, and half or more of such forms ionised in a larger cell."}, "the formation energy at charge +1, in eV": {"sites": 31, "mean": {"r²SCAN": -0.23, "HSE06": 0.0, "DD-PBE0": 0.53, "HISS": 0.35, "HSE06, relaxed": 0.03}, "standard_deviation": {"r²SCAN": 0.19, "HSE06": 0.19, "DD-PBE0": 0.2, "HISS": 0.21, "HSE06, relaxed": 0.19}, "least": {"r²SCAN": -0.67, "HSE06": -0.45, "DD-PBE0": 0.03, "HISS": -0.19, "HSE06, relaxed": -0.42}, "most": {"r²SCAN": 0.08, "HSE06": 0.35, "DD-PBE0": 0.88, "HISS": 0.72, "HSE06, relaxed": 0.37}, "HSE06's_mean_by_the_metals": {"Ga2": "-0.00 at 21 sites", "Ga2Zn": "0.23 at 3 sites", "GaZn": "-0.11 at 5 sites"}}, "the formation energy at charge −1, in eV": {"sites": 32, "mean": {"r²SCAN": 0.62, "HSE06": 0.41, "DD-PBE0": -0.11, "HISS": 0.07, "HSE06, relaxed": 0.39}, "standard_deviation": {"r²SCAN": 0.29, "HSE06": 0.3, "DD-PBE0": 0.29, "HISS": 0.31, "HSE06, relaxed": 0.3}, "least": {"r²SCAN": 0.05, "HSE06": -0.15, "DD-PBE0": -0.67, "HISS": -0.54, "HSE06, relaxed": -0.17}, "most": {"r²SCAN": 1.08, "HSE06": 0.91, "DD-PBE0": 0.42, "HISS": 0.72, "HSE06, relaxed": 0.88}, "note": "At 1 of those 32 sites it rests on a form that is shallow in r²SCAN, with a filled level over the conduction edge or within 0.3 eV of it, and half or more of such forms ionised in a larger cell."}, "the highest filled Kohn–Sham level with over 8% on H, where that is near or over the valence edge, at charge −1, from the conduction edge, in eV": {"sites": 21, "mean": {"r²SCAN": -1.77, "HSE06": -2.79, "DD-PBE0": -4.04, "HISS": -3.66, "HSE06, relaxed": -2.79}, "standard_deviation": {"r²SCAN": 0.17, "HSE06": 0.19, "DD-PBE0": 0.2, "HISS": 0.21, "HSE06, relaxed": 0.19}, "least": {"r²SCAN": -2.07, "HSE06": -3.14, "DD-PBE0": -4.41, "HISS": -4.06, "HSE06, relaxed": -3.14}, "most": {"r²SCAN": -1.42, "HSE06": -2.41, "DD-PBE0": -3.66, "HISS": -3.24, "HSE06, relaxed": -2.44}, "HSE06's_mean_by_the_metals": {"Ga": "-2.75 at 6 sites", "Ga2": "-2.85 at 5 sites", "GaZn": "-2.81 at 9 sites"}, "note": "It leaves out any site whose level is buried in the valence band in one of these methods, and so may be too shallow."}, "the trapped electrons' Kohn–Sham level, where it's the highest filled one, at charge −1, from the conduction edge, in eV": {"sites": 31, "mean": {"r²SCAN": -1.22, "HSE06": -1.98, "DD-PBE0": -3.14, "HISS": -2.65, "HSE06, relaxed": -2.0}, "standard_deviation": {"r²SCAN": 0.43, "HSE06": 0.49, "DD-PBE0": 0.52, "HISS": 0.56, "HSE06, relaxed": 0.46}, "least": {"r²SCAN": -1.96, "HSE06": -2.79, "DD-PBE0": -3.99, "HISS": -3.57, "HSE06, relaxed": -2.78}, "most": {"r²SCAN": -0.17, "HSE06": -0.74, "DD-PBE0": -1.81, "HISS": -1.18, "HSE06, relaxed": -0.88}, "note": "It leaves out any site whose level is buried in the valence band in one of these methods, and so may be too shallow. At 1 of those 31 sites it rests on a form that is shallow in r²SCAN, with a filled level over the conduction edge or within 0.3 eV of it, and half or more of such forms ionised in a larger cell."}, "the level (+1/−1) from the conduction edge with H⁻ alone at −1, in eV": {"sites": 32, "mean": {"r²SCAN": 0.5, "HSE06": 0.29, "DD-PBE0": -0.25, "HISS": -0.07, "HSE06, relaxed": 0.26}, "standard_deviation": {"r²SCAN": 0.19, "HSE06": 0.19, "DD-PBE0": 0.19, "HISS": 0.2, "HSE06, relaxed": 0.19}, "least": {"r²SCAN": 0.08, "HSE06": -0.17, "DD-PBE0": -0.74, "HISS": -0.61, "HSE06, relaxed": -0.2}, "most": {"r²SCAN": 0.99, "HSE06": 0.79, "DD-PBE0": 0.27, "HISS": 0.49, "HSE06, relaxed": 0.76}}, "the formation energy at charge −1 with H⁻ alone, in eV": {"sites": 32, "mean": {"r²SCAN": 0.76, "HSE06": 0.58, "DD-PBE0": 0.03, "HISS": 0.21, "HSE06, relaxed": 0.55}, "standard_deviation": {"r²SCAN": 0.3, "HSE06": 0.31, "DD-PBE0": 0.32, "HISS": 0.35, "HSE06, relaxed": 0.31}, "least": {"r²SCAN": 0.13, "HSE06": -0.09, "DD-PBE0": -0.66, "HISS": -0.54, "HSE06, relaxed": -0.11}, "most": {"r²SCAN": 1.38, "HSE06": 1.21, "DD-PBE0": 0.71, "HISS": 1.0, "HSE06, relaxed": 1.18}, "HSE06's_mean_by_the_metals": {"Ga": "0.60 at 9 sites", "Ga2": "0.59 at 9 sites", "GaZn": "0.50 at 13 sites"}}, "the energy at charge −1 of the hydroxyl beside trapped electrons, over H⁻'s, in eV": {"sites": 31, "mean": {"r²SCAN": -0.08, "HSE06": -0.11, "DD-PBE0": -0.06, "HISS": 0.01, "HSE06, relaxed": -0.11}, "standard_deviation": {"r²SCAN": 0.3, "HSE06": 0.32, "DD-PBE0": 0.33, "HISS": 0.39, "HSE06, relaxed": 0.31}, "least": {"r²SCAN": -0.79, "HSE06": -0.85, "DD-PBE0": -0.88, "HISS": -1.01, "HSE06, relaxed": -0.85}, "most": {"r²SCAN": 0.43, "HSE06": 0.36, "DD-PBE0": 0.43, "HISS": 0.54, "HSE06, relaxed": 0.37}, "note": "At 1 of those 31 sites it rests on a form that is shallow in r²SCAN, with a filled level over the conduction edge or within 0.3 eV of it, and half or more of such forms ionised in a larger cell."}, "the barrier of the lowest hop found at charge +1 (the proton moves to another O), in eV": {"sites": 27, "mean": {"r²SCAN": 0.65, "HSE06": 0.68, "DD-PBE0": 0.71, "HISS": 0.74, "HSE06, relaxed": 0.68}, "standard_deviation": {"r²SCAN": 0.2, "HSE06": 0.21, "DD-PBE0": 0.22, "HISS": 0.26, "HSE06, relaxed": 0.21}, "least": {"r²SCAN": 0.29, "HSE06": 0.3, "DD-PBE0": 0.3, "HISS": 0.27, "HSE06, relaxed": 0.31}, "most": {"r²SCAN": 0.98, "HSE06": 1.02, "DD-PBE0": 1.07, "HISS": 1.15, "HSE06, relaxed": 1.03}, "HSE06's_mean_by_the_metals": {"Ga2": "0.66 at 18 sites", "Ga2Zn": "0.69 at 3 sites", "GaZn": "0.66 at 4 sites"}}, "log10 of the rate per second of the lowest hop found at charge +1 (the proton moves to another O), at 100 °C": {"sites": 26, "mean": {"r²SCAN": 5.0, "HSE06": 4.6, "DD-PBE0": 4.4, "HISS": 3.9, "HSE06, relaxed": 4.6}, "standard_deviation": {"r²SCAN": 2.3, "HSE06": 2.3, "DD-PBE0": 2.4, "HISS": 2.8, "HSE06, relaxed": 2.3}}, "log10 of the rate per second of the lowest hop found at charge +1 (the proton moves to another O), at 250 °C": {"sites": 26, "mean": {"r²SCAN": 7.3, "HSE06": 7.0, "DD-PBE0": 6.8, "HISS": 6.5, "HSE06, relaxed": 7.0}, "standard_deviation": {"r²SCAN": 1.6, "HSE06": 1.6, "DD-PBE0": 1.7, "HISS": 2.0, "HSE06, relaxed": 1.6}}, "log10 of the rate per second of the lowest hop found at charge +1 (the proton moves to another O), at 400 °C": {"sites": 26, "mean": {"r²SCAN": 8.5, "HSE06": 8.3, "DD-PBE0": 8.2, "HISS": 7.9, "HSE06, relaxed": 8.3}, "standard_deviation": {"r²SCAN": 1.2, "HSE06": 1.3, "DD-PBE0": 1.3, "HISS": 1.6, "HSE06, relaxed": 1.3}}, "the barrier of the lowest hop found at charge −1 (H moves among the metals), in eV": {"sites": 30, "mean": {"r²SCAN": 0.8, "HSE06": 0.81, "DD-PBE0": 0.81, "HISS": 0.84, "HSE06, relaxed": 0.81}, "standard_deviation": {"r²SCAN": 0.33, "HSE06": 0.34, "DD-PBE0": 0.35, "HISS": 0.37, "HSE06, relaxed": 0.34}, "least": {"r²SCAN": 0.31, "HSE06": 0.27, "DD-PBE0": 0.23, "HISS": 0.17, "HSE06, relaxed": 0.28}, "most": {"r²SCAN": 1.35, "HSE06": 1.34, "DD-PBE0": 1.38, "HISS": 1.52, "HSE06, relaxed": 1.34}, "HSE06's_mean_by_the_metals": {"Ga": "0.86 at 9 sites", "Ga2": "0.67 at 9 sites", "GaZn": "0.87 at 11 sites"}}, "log10 of the rate per second of the lowest hop found at charge −1 (H moves among the metals), at 100 °C": {"sites": 30, "mean": {"r²SCAN": 2.3, "HSE06": 2.3, "DD-PBE0": 2.2, "HISS": 1.9, "HSE06, relaxed": 2.2}, "standard_deviation": {"r²SCAN": 4.3, "HSE06": 4.3, "DD-PBE0": 4.4, "HISS": 4.7, "HSE06, relaxed": 4.3}}, "log10 of the rate per second of the lowest hop found at charge −1 (H moves among the metals), at 250 °C": {"sites": 30, "mean": {"r²SCAN": 5.4, "HSE06": 5.4, "DD-PBE0": 5.3, "HISS": 5.1, "HSE06, relaxed": 5.3}, "standard_deviation": {"r²SCAN": 3.0, "HSE06": 3.0, "DD-PBE0": 3.1, "HISS": 3.3, "HSE06, relaxed": 3.0}}, "log10 of the rate per second of the lowest hop found at charge −1 (H moves among the metals), at 400 °C": {"sites": 30, "mean": {"r²SCAN": 7.1, "HSE06": 7.1, "DD-PBE0": 7.0, "HISS": 6.8, "HSE06, relaxed": 7.0}, "standard_deviation": {"r²SCAN": 2.3, "HSE06": 2.3, "DD-PBE0": 2.4, "HISS": 2.5, "HSE06, relaxed": 2.3}}, "the barrier of the lowest hop found at charge −1 (from H on metal to a hydroxyl), in eV": {"sites": 20, "mean": {"r²SCAN": 1.26, "HSE06": 1.31, "DD-PBE0": 1.38, "HISS": 1.5, "HSE06, relaxed": 1.31}, "standard_deviation": {"r²SCAN": 0.34, "HSE06": 0.35, "DD-PBE0": 0.36, "HISS": 0.37, "HSE06, relaxed": 0.35}, "least": {"r²SCAN": 0.66, "HSE06": 0.69, "DD-PBE0": 0.73, "HISS": 0.81, "HSE06, relaxed": 0.69}, "most": {"r²SCAN": 1.87, "HSE06": 1.88, "DD-PBE0": 1.94, "HISS": 2.1, "HSE06, relaxed": 1.88}, "HSE06's_mean_by_the_metals": {"Ga": "1.44 at 3 sites", "Ga2": "1.20 at 6 sites", "GaZn": "1.32 at 10 sites"}}, "log10 of the rate per second of the lowest hop found at charge −1 (from H on metal to a hydroxyl), at 100 °C": {"sites": 20, "mean": {"r²SCAN": -2.4, "HSE06": -3.1, "DD-PBE0": -4.0, "HISS": -5.6, "HSE06, relaxed": -3.1}, "standard_deviation": {"r²SCAN": 4.4, "HSE06": 4.6, "DD-PBE0": 4.7, "HISS": 4.9, "HSE06, relaxed": 4.6}}, "log10 of the rate per second of the lowest hop found at charge −1 (from H on metal to a hydroxyl), at 250 °C": {"sites": 20, "mean": {"r²SCAN": 2.0, "HSE06": 1.6, "DD-PBE0": 0.9, "HISS": -0.2, "HSE06, relaxed": 1.6}, "standard_deviation": {"r²SCAN": 3.1, "HSE06": 3.2, "DD-PBE0": 3.3, "HISS": 3.4, "HSE06, relaxed": 3.2}}, "log10 of the rate per second of the lowest hop found at charge −1 (from H on metal to a hydroxyl), at 400 °C": {"sites": 20, "mean": {"r²SCAN": 4.6, "HSE06": 4.2, "DD-PBE0": 3.7, "HISS": 2.8, "HSE06, relaxed": 4.2}, "standard_deviation": {"r²SCAN": 2.4, "HSE06": 2.5, "DD-PBE0": 2.5, "HISS": 2.6, "HSE06, relaxed": 2.5}}}